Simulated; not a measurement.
{"formula": "Rb3TaO4", "space_group": "Pnma", "property": "phonon spectrum", "method": {"name": "harmonic phonons by finite displacements in r²SCAN", "program": "The DFT code for the forces and phonopy 4.13 for the interpolation, with our own scripts for the force constants and sums", "known_error": "In our tests of r²SCAN on insulators without moments, the highest optical frequency at Γ, without any longitudinal shift, was typically 1.3% from the measured one (91 crystals) and the entropy at 298 K 1.2% (62), with nine in ten within about 6 and 4%, but one soft polar mode was 30% too low."}, "notes": ["The force constants are from frozen waves at 8 distinct wavevectors, on a superlattice that is at least 16 Å across.", "The LO–TO splitting is from Born charges and ε∞ found by perturbation theory with r²SCAN.", "The sums over the modes are given whether or not the crystal survives to each temperature, and leave out anharmonicity and thermal expansion.", "An instability between the calculated wavevectors could be missed, as could a weak one to a uniform strain.", "The Debye temperature is that of a Debye spectrum with the same mean frequency, and can lie far from the usual one, which rests on the sound waves.", "The dispersion's lines are in the reciprocal axes of the conventional cell, and run from Γ up to the wave that doubles the primitive cell. A point with * is interpolated, which is least sure for the lowest branches, and can make a real mode imaginary. At ζ = 0 the longitudinal modes have their shift for that direction. Only the lowest and the highest modes are listed, and … stands for the rest.", "Wavevectors q are in the reciprocal axes of the conventional cell.", "The values leave out spin–orbit coupling.", "The remaining notes are on the crystal's structure and ground state.", "In a wide-gap oxide of Ti, V, Nb, Ta, Mo or W, the gap in r²SCAN is typically 0 to 15% below the measured edge of absorption, by our tests."], "values": {"has_imaginary_modes": false, "highest_frequency_cm-1": 845, "optical_frequencies_at_gamma_cm-1": [25, 38, 39, 45, 48, 49, 51, 56, 58, 59, 60, 63, 66, 66, 67, 68, 68, 71, 74, 75, 76, 79, 80, 82, 83, 84, 86, 86, 87, 90, 92, 92, 93, 95, 95, 97, 98, 99, 100, 102, 105, 106, 106, 111, 116, 119, 122, 122, 122, 124, 124, 127, 131, 131, 137, 138, 147, 275, 279, 279, 279, 280, 287, 287, 288, 290, 293, 294, 294, 298, 304, 307, 309, 313, 314, 326, 329, 710, 714, 719, 722, 722, 723, 730, 734, 737, 744, 746, 755, 844, 844, 844, 845], "frequencies_at_zone_boundary_cm-1": {"q = (0, 1/2, 1/2)": [22, 22, 34, 34, 38, 38, 49, 49, 50, 50, 52, 52, 59, 59, 61, 61, 69, 69, 72, 72, 72, 72, 74, 74, 79, 79, 83, 83, 86, 86, 86, 86, 95, 95, 95, 95, 98, 98, 98, 98, 103, 103, 106, 106, 114, 114, 115, 115, 122, 122, 126, 126, 129, 129, 129, 129, 136, 136, 139, 139, 275, 275, 279, 279, 284, 284, 287, 287, 291, 291, 295, 295, 298, 298, 309, 309, 316, 316, 329, 329, 713, 713, 715, 715, 725, 725, 733, 733, 761, 761, 764, 764, 844, 844, 845, 845], "q = (1/2, 0, 0)": [27, 27, 35, 35, 43, 43, 46, 46, 51, 51, 54, 54, 60, 60, 61, 61, 66, 66, 66, 66, 73, 73, 74, 74, 79, 79, 81, 81, 82, 82, 87, 87, 89, 89, 95, 95, 99, 99, 100, 100, 101, 101, 106, 106, 111, 111, 116, 116, 120, 120, 129, 129, 130, 130, 131, 131, 134, 134, 140, 140, 277, 277, 282, 282, 284, 284, 284, 284, 292, 292, 295, 295, 303, 303, 311, 311, 318, 318, 318, 318, 712, 712, 722, 722, 725, 725, 732, 732, 745, 745, 771, 771, 844, 844, 845, 845], "q = (0, 0, 1/2)": [29, 29, 34, 34, 38, 38, 44, 44, 54, 54, 54, 54, 55, 55, 61, 61, 63, 63, 67, 67, 70, 70, 72, 72, 75, 75, 82, 82, 85, 85, 89, 89, 91, 91, 92, 92, 101, 101, 101, 101, 103, 103, 107, 107, 111, 111, 115, 115, 122, 122, 124, 124, 126, 126, 131, 131, 132, 132, 142, 142, 278, 278, 280, 280, 285, 285, 291, 291, 292, 292, 299, 299, 300, 300, 301, 301, 318, 318, 326, 326, 715, 715, 720, 720, 727, 727, 739, 739, 747, 747, 760, 760, 844, 844, 845, 845], "q = (0, 1/2, 0)": [30, 30, 35, 35, 45, 45, 51, 51, 56, 56, 56, 56, 57, 57, 61, 61, 63, 63, 67, 67, 72, 72, 77, 77, 79, 79, 81, 81, 82, 82, 85, 85, 89, 89, 93, 93, 97, 97, 98, 98, 106, 106, 106, 106, 113, 113, 116, 116, 121, 121, 124, 124, 128, 128, 128, 128, 140, 140, 143, 143, 278, 278, 279, 279, 283, 283, 287, 287, 290, 290, 298, 298, 299, 299, 305, 305, 319, 319, 328, 328, 711, 711, 719, 719, 727, 727, 732, 732, 746, 746, 775, 775, 844, 844, 844, 844], "q = (1/2, 0, 1/2)": [33, 33, 33, 33, 34, 34, 46, 46, 49, 49, 54, 54, 59, 59, 60, 60, 66, 66, 68, 68, 72, 72, 78, 78, 81, 81, 85, 85, 88, 88, 89, 89, 89, 89, 92, 92, 96, 96, 98, 98, 105, 105, 106, 106, 110, 110, 116, 116, 125, 125, 126, 126, 127, 127, 132, 132, 134, 134, 137, 137, 275, 275, 278, 278, 285, 285, 287, 287, 291, 291, 294, 294, 309, 309, 311, 311, 311, 311, 322, 322, 715, 715, 718, 718, 722, 722, 738, 738, 744, 744, 771, 771, 844, 844, 845, 845], "q = (1/2, 1/2, 1/2)": [33, 33, 33, 33, 42, 42, 42, 42, 50, 50, 50, 50, 62, 62, 62, 62, 67, 67, 67, 67, 74, 74, 74, 74, 85, 85, 85, 85, 90, 90, 90, 90, 94, 94, 94, 94, 103, 103, 103, 103, 106, 106, 106, 106, 114, 114, 114, 114, 118, 118, 118, 118, 127, 127, 127, 127, 141, 141, 141, 141, 276, 276, 276, 276, 281, 281, 281, 281, 294, 294, 294, 294, 305, 305, 305, 305, 322, 322, 322, 322, 715, 715, 715, 715, 721, 721, 721, 721, 768, 768, 768, 768, 845, 845, 845, 845], "q = (1/2, 1/2, 0)": [36, 36, 36, 36, 47, 47, 47, 47, 51, 51, 51, 51, 64, 64, 64, 64, 70, 70, 70, 70, 72, 72, 72, 72, 81, 81, 81, 81, 85, 85, 85, 85, 91, 91, 91, 91, 99, 99, 99, 99, 108, 108, 108, 108, 115, 115, 115, 115, 118, 118, 118, 118, 127, 127, 127, 127, 145, 145, 145, 145, 276, 276, 276, 276, 284, 284, 284, 284, 293, 293, 293, 293, 310, 310, 310, 310, 317, 317, 317, 317, 715, 715, 715, 715, 723, 723, 723, 723, 766, 766, 766, 766, 844, 844, 844, 844]}, "dispersion_cm-1": {"(ζ, 0, 0)": {"ζ = 0": [0, 0, 0, 25, 38, 39, 45, 48, 49, 51, 56, 58, 59, 61, 63, 66, 66, "…", 755, 784, 844, 844, 844, 845], "ζ = 1/4*": [11, 18, 28, 31, 39, 42, 43, 48, 52, 52, 52, 58, 60, 61, 61, 64, "…", 781, 844, 844, 845, 845], "ζ = 1/2": [27, 27, 35, 35, 43, 43, 46, 46, 51, 51, 54, 54, 60, 60, 61, 61, 66, 66, 66, 66, 73, 73, 74, 74, 79, 79, 81, 81, 82, 82, "…", 732, 732, 745, 745, 771, 771, 844, 844, 845, 845]}, "(0, ζ, 0)": {"ζ = 0": [0, 0, 0, 25, 38, 39, 45, 48, 49, 51, 56, 58, 61, 63, 66, 66, 66, "…", 755, 783, 844, 844, 844, 845], "ζ = 1/4*": [12, 19, 29, 31, 39, 47, 48, 49, 52, 53, 55, 57, 59, 60, 63, "…", 781, 844, 844, 844, 844], "ζ = 1/2": [30, 30, 35, 35, 45, 45, 51, 51, 56, 56, 56, 56, 57, 57, 61, 61, 63, 63, 67, 67, 72, 72, 77, 77, 79, 79, 81, 81, 82, 82, "…", 732, 732, 746, 746, 775, 775, 844, 844, 844, 844]}, "(0, 0, ζ)": {"ζ = 0": [0, 0, 0, 25, 38, 39, 45, 48, 51, 53, 56, 58, 59, 61, 63, 66, 66, "…", 755, 771, 844, 844, 844, 845], "ζ = 1/4*": [16, 18, 22, 30, 38, 39, 47, 50, 51, 54, 54, 54, 58, 60, 61, "…", 753, 768, 844, 844, 845, 845], "ζ = 1/2": [29, 29, 34, 34, 38, 38, 44, 44, 54, 54, 54, 54, 55, 55, 61, 61, 63, 63, 67, 67, 70, 70, 72, 72, 75, 75, 82, 82, 85, 85, "…", 739, 739, 747, 747, 760, 760, 844, 844, 845, 845]}}, "density_of_states": {"bin_width_cm-1": 50, "percent_of_modes": [9, 31, 22, 0, 0, 13, 8, 0, 0, 0, 0, 0, 0, 0, 9, 3, 4]}, "mean_frequency_cm-1": 243, "mean_frequency_by_element_cm-1": {"Rb": 82, "Ta": 178, "O": 379}, "debye_temperature_of_the_mean_frequency_K": 466, "widest_gap_cm-1": 373, "branch_groups": [{"branches": 60, "range_cm-1": [0, 147], "kinetic_energy_percent": {"Rb": 60, "O": 25, "Ta": 15}}, {"branches": 20, "range_cm-1": [274, 337], "kinetic_energy_percent": {"O": 92}}, {"branches": 12, "range_cm-1": [710, 784], "kinetic_energy_percent": {"O": 88, "Ta": 12}}, {"branches": 4, "range_cm-1": [844, 845], "kinetic_energy_percent": {"O": 100}}], "zero_point_energy_meV_per_atom": 45.1, "vibrational_free_energy_meV_per_atom": {"50 K": 44, "100 K": 38, "200 K": 16, "298 K": -15, "600 K": -152, "1000 K": -390}, "vibrational_entropy_J_per_K_mol_atoms": {"50 K": 6.4, "100 K": 14.9, "200 K": 26.8, "298 K": 34.9, "600 K": 50.7, "1000 K": 63.0}, "isochoric_heat_capacity_J_per_K_mol_atoms": {"50 K": 9.6, "100 K": 15.0, "200 K": 19.2, "298 K": 21.2, "600 K": 23.7, "1000 K": 24.4}, "isochoric_specific_heat_at_298_K_J_per_g_K": 0.339, "mean_on_site_force_constant_N_per_m": {"Rb": 39, "Ta": 831, "O": 204}, "rms_displacement_along_one_axis_at_298_K_Å": {"Rb": 0.152, "Ta": 0.115, "O": 0.169}, "rms_displacement_along_one_axis_at_0_K_Å": {"Rb": 0.053, "Ta": 0.036, "O": 0.074}, "rms_displacement_by_axis_at_298_K_Å": {"Rb": {"a": 0.149, "b": 0.151, "c": 0.157}, "Ta": {"a": 0.113, "b": 0.115, "c": 0.118}, "O": {"a": 0.169, "b": 0.165, "c": 0.173}}}, "structure": {"cell": {"a": 8.34, "b": 8.956, "c": 9.328}, "sites": [["Rb", "4c", 0.182, 0.25, -0.0045], ["Rb", "8d", 0.0384, 0.5204, 0.7353], ["Ta", "4c", 0.2198, 0.25, 0.4901], ["O", "4c", 0.0113, 0.25, 0.56], ["O", "4c", 0.2149, 0.25, 0.2904], ["O", "8d", 0.1764, 0.5782, 0.0505]], "relaxed_in": "r²SCAN", "starting_structure": "a calculated one from the Alexandria database"}, "ground_state": {"method": "r²SCAN", "program": "dft", "energy_above_hull_meV_per_atom": 0, "magnetic_order": "none"}, "notes_on_the_results": {"notes": ["The optical frequencies at Γ are without the shift of the longitudinal modes, which takes none above the highest.", "The zone's boundary is listed only where a wave doubles the cell. The softest mode there has 62% of its kinetic energy on Rb, 26% on Ta and 12% on O."]}, "run_times": {"this_property": ["r²SCAN single point (32 atoms, 16 k-points): 18 s on 4 vCPUs (AMD EPYC).", "r²SCAN single point, 118 runs: from 7 s (32 atoms, 16 k-points) to 57 s (64 atoms, 8 k-points) on 16 vCPUs, summing to 34 min.", "r²SCAN DFPT permittivity and Born charges with their ground state (32 atoms, 3×3×3 k-mesh, further k-points of its own for the field's response): 1.8 min on 4 vCPUs (Intel Xeon 6975P-C).", "phonopy, phonon spectrum and thermal properties from given force constants (32 atoms): 6 s on 4 vCPUs (AMD EPYC).", "phonopy, phonon density of states from given force constants (32 atoms): 3 s on 4 vCPUs (AMD EPYC).", "phonopy, phonon dispersion from given force constants (32 atoms): 2 s on 4 vCPUs (AMD EPYC).", "Together these used 9.3 vCPU-hours."]}}